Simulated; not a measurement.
{"formula": "Ge0.929Zr0.071O2", "space_group": "P4_2/mnm", "property": "random alloy", "of": {"alloy": "Ge1-xZrxO2", "x": 0.071}, "method": {"name": "r²SCAN on a special quasirandom cell of 126 atoms, at 0 K and without the entropy of mixing; the gap is HSE06's without spin–orbit coupling, self-consistent on one k-point, plus what a dense mesh adds in the end members, and with degenerate band edges averaged", "program": "The DFT code, and icet 4.0 for the arrangement", "known_error": "In our tests on 31 oxides and halides of Zn, Cd, Ga, In, Ge, Sn or Sb, HSE06's gap was nearly always narrower than the measured one, by 0.55 eV on average."}, "notes": ["In our tests two codes' mixing energies differed by up to 1.3 meV per atom, which here would be 0.06 eV in the interaction parameter.", "The cell holds only 3 Zr atoms, so it is a rough stand-in for a random alloy, above all for the bowing.", "The distances are means over each shared site's 6 nearest atoms.", "Our list of phases has no other structure of this formula, so none was compared."], "values": {"band_gap_eV": 3.75, "band_gap_with_spin_orbit_eV": 3.75, "gap_type": "direct", "valence_top_at": "Γ", "conduction_bottom_at": "Γ", "bowing_at_this_x_eV": 1.47, "end_members_gaps_in_this_structure_eV": {"GeO2": 3.74, "ZrO2": 5.21}, "mixing_energy_meV_per_atom": 27.9, "interaction_parameter_eV_per_shared_site": 1.26, "formation_energy_eV_per_atom": -1.923, "density_g_per_cm3": 6.13, "volume_Å3_per_atom": 9.56, "volume_above_vegards_law_percent": 0.3, "mean_nearest_neighbour_distances_Å": {"Ge–O": 1.89, "Zr–O": 2.05}}, "structure": {"cell": {"a": 4.445, "c": 2.903}, "sites": [[{"Ge": 0.929, "Zr": 0.071}, "2a", 0, 0, 0], ["O", "4f", 0.306, 0.306, 0]], "relaxed_in": "r²SCAN", "starting_structure": "one between the relaxed GeO2 and ZrO2, both begun in the structure of GeO2, which is a measured one from the Crystallography Open Database"}, "ground_state": {"method": "r²SCAN", "program": "dft", "energy_above_hull_meV_per_atom": 35}, "notes_on_the_results": {"notes": ["Among measured and predicted phases the hull is of GeO2 (P4_2/mnm) and ZrGeO4 (I4_1/a), and lies 7 meV per atom below the end members in this structure, from which the mixing energy is taken.", "The structure is the supercell's average, in GeO2's symmetry, and the atoms lie up to 0.20 Å from its sites. A learned potential took the relaxation's first steps, and DFT finished it.", "The formation energy is relative to diamond Ge, ω-Zr (lower in r²SCAN than its usual form) and O₂ molecules."]}, "run_times": {"this_property": ["r²SCAN single point, 7 runs (6 atoms): from 2 s (504 k-points) to 12 s (175 k-points, spin-polarised) on 4 vCPUs, summing to 46 s.", "r²SCAN relaxation, 4 runs (6 atoms): from 5 s (160 k-points, 5 steps) to 23 s (54 k-points, 7 steps) on 4 vCPUs, summing to 47 s.", "r²SCAN relaxation (126 atoms, 2×2×2 k-mesh, 7 steps): 9.5 min on 16 vCPUs (Intel Xeon).", "r²SCAN single point with band energies, 6 runs (6 atoms): from 1 s (160 k-points, bands at 3 k-points) to 5 s (160 k-points, bands at 118 k-points) on 4 vCPUs, summing to 17 s.", "r²SCAN single point with band energies (126 atoms, 1 k-point, bands at 1 k-point): 57 s on 16 vCPUs (AMD EPYC).", "The learned potential PET-MAD, first guess at the structure, which DFT may not use (6 atoms): 15 s on 4 vCPUs (Intel Xeon).", "The learned potential PET-MAD, relaxations of the shaken end members, with the choice of their supercell (126 atoms): 53 s on 4 vCPUs (Intel Xeon).", "HSE06 single point with band energies, 4 runs (6 atoms, bands at 4 k-points): from 11 s (64 k-points) to 23 s (21 k-points) on 16 vCPUs, summing to 75 s.", "icet and the learned potential PET-MAD, search for a special quasirandom structure, and its relaxation to start DFT from (126 atoms): 66 s on 4 vCPUs (Intel Xeon).", "r²SCAN+SOC single point with band energies, 2 runs (6 atoms, 21 k-points, bands at 4 k-points): 8 to 9 s each on 4 vCPUs (AMD EPYC).", "HSE06 single point with unfolded bands (126 atoms, 1 k-point, bands at 1 k-point): 12 min on 16 vCPUs (AMD EPYC).", "Together these used 6.6 vCPU-hours.", "Its runs, timed or not, include those on its pure end members."]}}